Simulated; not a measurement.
{"formula": "Ca2InGaO5", "space_group": "Cmc2_1", "property": "effective masses", "method": {"name": "r²SCAN without spin–orbit coupling or phonons, as the bare bands' conductivity masses, averaged over each edge's carriers at 300 K", "program": "The DFT code and BoltzTraP2 26.3.1", "known_error": "In our tests against HSE06 with spin–orbit coupling, r²SCAN's mean masses were 8% off for the electrons of 12 semiconductors and 13% off for the holes of nine, which were mostly too light."}, "notes": ["A carrier's mass is the harmonic mean over directions.", "The distance to the next band is the least at one k-point, among the states within 0.1 eV of the edge.", "Values are capped at 50 mₑ. A heavier mass is only rough, and the interpolation's noise can make it far too light.", "Coordinates of k are in the reciprocal axes of the conventional cell.", "The remaining notes are on the crystal's structure and ground state.", "The gap in r²SCAN is typically 20 to 30% too narrow, by our tests."], "structure": {"cell": {"a": 3.217, "b": 13.445, "c": 10.706}, "sites": [["Ca", "4a", 0, 0.1251, 0], ["Ca", "4a", 0, 0.1277, 0.4817], ["In", "4a", 0, 0.2356, 0.7271], ["Ga", "4a", 0, 0.4961, 0.2514], ["O", "4a", 0, 0.067, 0.7052], ["O", "4a", 0, 0.2738, 0.3634], ["O", "4a", 0, 0.284, 0.0894], ["O", "4a", 0, 0.3869, 0.664], ["O", "4a", 0, 0.4917, 0.9232]], "relaxed_in": "r²SCAN", "starting_structure": "a calculated one from the Alexandria database"}, "values": {"electron_mass_mₑ": 0.35, "electron_masses_by_direction_mₑ": {"along a": 0.32, "along c": 0.36, "along b": 0.38}, "electron_density_of_states_mass_mₑ": 0.35, "effective_density_of_conduction_states_at_300_K_per_cm3": 5.1e+18, "conduction_bottom_at": "Γ", "distance_to_the_next_conduction_band_eV": 1.35, "hole_mass_mₑ": 2.2, "hole_masses_by_direction_mₑ": {"along c": 0.94, "along a": 3.1, "along b": "over 50"}, "hole_density_of_states_mass_mₑ": 7.6, "effective_density_of_valence_states_at_300_K_per_cm3": 5.2e+20, "valence_top_at": "near k = (0.25, 0.34, 0)", "distance_to_the_next_valence_band_eV": 0.07}, "ground_state": {"method": "r²SCAN", "program": "dft", "energy_above_hull_meV_per_atom": 13, "magnetic_order": "none"}, "notes_on_the_results": {"notes": ["Holes, whose edge lies at a point near k = (0.25, 0.34, 0): 0.94 mₑ along c, 3.12 along a and over 310 along b, with a harmonic mean of 2.15. Their density-of-states mass, with all bands and valleys, is 7.56 mₑ. At the edge's own wavevector, the next band lies 0.54 eV lower. Among the states within 0.1 eV of the edge, that vertical distance falls to about 0.07 eV."]}, "run_times": {"this_property": ["r²SCAN single point with band energies, 6 runs (18 atoms, 81 k-points): from 15 s (bands at 54 k-points) to 29 s (bands at 320 k-points) on 16 vCPUs (AMD EPYC), summing to 2.3 min.", "r²SCAN single point with band energies (18 atoms, 81 k-points, bands at 1 k-point): 19 s on 4 vCPUs (AMD EPYC).", "BoltzTraP2, band interpolation and Boltzmann transport (18 atoms, 6 bands, 629 irreducible k-points): 17 s on 4 vCPUs (Intel Xeon).", "Together these used 39 vCPU-minutes."]}}